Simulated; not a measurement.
{"formula": "CuAu6Al", "space_group": "Cmmm", "property": "Mössbauer parameters", "of": {"nucleus": "197Au"}, "method": {"name": "r²SCAN", "program": "dft", "known_error": "Those of linear gold(I) were 11 to 38% too small, and those of square-planar gold(III) up to 1.9 mm/s off, most of all where the measured one is near zero."}, "notes": ["Spin–orbit coupling is left out, which can move the gradients at and beside Au. In our tests it moved some heavy elements' by next to nothing, and Bi's in Bi₂Se₃ by over half.", "Where the asymmetry is near 1, the signs and Vzz's axis say little."], "values": {"sites": {"Au1": {"isomer_shift_mm_per_s": null, "quadrupole_splitting_mm_per_s": -0.78, "Vzz_1e21_V_per_m2": -6.52, "asymmetry": 0.92, "Vzz_axis": "along c"}, "Au2": {"isomer_shift_mm_per_s": null, "quadrupole_splitting_mm_per_s": 0.9, "Vzz_1e21_V_per_m2": 8.43, "asymmetry": 0.24, "Vzz_axis": "along c"}, "Au3": {"isomer_shift_mm_per_s": null, "quadrupole_splitting_mm_per_s": 0.44, "Vzz_1e21_V_per_m2": 4.15, "asymmetry": 0.04, "Vzz_axis": "along c"}}}, "structure": {"cell": {"a": 7.824, "b": 7.832, "c": 4.318}, "sites": [["Cu", "2a", 0, 0, 0], ["Au", "4e", 0.25, 0.25, 0], ["Au", "4h", 0.3081, 0, 0.5], ["Au", "4j", 0, 0.1904, 0.5], ["Al", "2b", 0.5, 0, 0]], "relaxed_in": "r²SCAN", "starting_structure": "a calculated one from the Alexandria database"}, "ground_state": {"method": "r²SCAN", "program": "dft", "energy_above_hull_meV_per_atom": 48, "magnetic_order": "none"}, "notes_on_the_results": {"notes": ["The parameters are for atoms at rest. Velocities are for the γ ray of 77.3 keV. The splitting has the sign of eQVzz, for the ground level's tabulated quadrupole moment Q of +547 mb (Stone, IAEA, INDC(NDS)-0833, 2021). A site's number counts its element's sites in the structure's order.", "At Au1 the isomer shift comes out as +0.92 mm/s.", "At Au2 the isomer shift comes out as +0.53 mm/s.", "At Au3 the isomer shift comes out as −0.17 mm/s.", "By Löwdin's projections in the DFT code, Au1's d orbitals hold 9.73 electrons, and dxy + dx²−y² − (dxz + dyz)/2 − dz² is −0.03, with z along the axis of Vzz; Au2's d orbitals hold 9.70 electrons, and dxy + dx²−y² − (dxz + dyz)/2 − dz² is +0.05, with z along the axis of Vzz; Au3's d orbitals hold 9.75 electrons, and dxy + dx²−y² − (dxz + dyz)/2 − dz² is 0.00, with z along the axis of Vzz. These counts move charge from anions to cations, so they compare only between sites with like neighbours, and to about 0.03 electron. A positive imbalance makes Vzz more positive, but uneven p orbitals, which aren't counted, often outweigh it.", "The isomer shift is against a source in Pt, from the density at the nucleus by a straight line that is fitted to the measured shifts of 12 sites. It misses those by nearly a fifth of their range, so the shift isn't given as a value.", "The remaining notes are on the crystal's structure and ground state.", "The crystal lies 48 meV per atom above another structure of this formula, one built by analogy with a form of CuAu₆Ga, in space group I4/mmm."]}, "run_times": {"this_property": ["r²SCAN single point with electric field gradients (8 atoms, 3,072 k-points): 2.6 min on 4 vCPUs (Intel Xeon).", "r²SCAN single point with electric field gradients on a coarser k-mesh as a check (8 atoms, 1,440 k-points): 82 s on 4 vCPUs (Intel Xeon).", "r²SCAN single point (8 atoms, 700 k-points): 46 s on 4 vCPUs (Intel Xeon).", "Together these used 19 vCPU-minutes."]}}